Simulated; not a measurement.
{"formula": "CaCO3", "space_group": "P321", "property": "electric field gradients and quadrupole couplings", "method": {"name": "r²SCAN", "program": "dft", "known_error": "In our tests on 74 crystals, 83 quadrupole couplings of various elements lay typically 10% from the measured ones, and within 25% four times in five, though small ones can be far off."}, "notes": ["The gradients are for atoms at rest. Vzz is the tensor's principal value of largest size. A coupling is the size of eQVzz/h, for the isotope's tabulated quadrupole moment Q (Stone, IAEA, INDC(NDS)-0833, 2021). A site's number counts its element's sites in the structure's order.", "The remaining notes are on the crystal's structure and ground state.", "The gap in r²SCAN is typically 20 to 30% too narrow, by our tests."], "caution": "Some of these results are doubtful; see the notes after them.", "values": {"sites": {"Ca1": {"Vzz_1e21_V_per_m2": -2.5, "asymmetry": 0.0, "isotope": "43Ca", "quadrupole_coupling_size_MHz": 2.46, "highest_NQR_line_MHz": 0.528}, "Ca2": {"Vzz_1e21_V_per_m2": -1.53, "asymmetry": 0.0, "isotope": "43Ca", "quadrupole_coupling_size_MHz": 1.51, "highest_NQR_line_MHz": 0.323}, "C1": {"Vzz_1e21_V_per_m2": 3.15, "asymmetry": 0.0}, "C2": {"Vzz_1e21_V_per_m2": 3.12, "asymmetry": 0.0}, "O1": {"Vzz_1e21_V_per_m2": 12.2, "asymmetry": 0.95, "Vzz_axis": "at right angles to c (towards a neighbouring C)", "isotope": "17O", "quadrupole_coupling_size_MHz": 7.54, "highest_NQR_line_MHz": 2.01}, "O2": {"Vzz_1e21_V_per_m2": 12.2, "asymmetry": 0.94, "Vzz_axis": "at right angles to c (towards a neighbouring C)", "isotope": "17O", "quadrupole_coupling_size_MHz": 7.54, "highest_NQR_line_MHz": 2.01}}}, "structure": {"cell": {"a": 4.978, "c": 8.618}, "sites": [["Ca", "1a", 0, 0, 0], ["Ca", "2d", "1/3", "2/3", 0.3347], ["C", "1b", 0, 0, 0.5], ["C", "2d", "1/3", "2/3", 0.8296], ["O", "3f", 0.7417, 0, 0.5], ["O", "6g", 0.077, 0.4063, 0.8297]], "relaxed_in": "r²SCAN", "starting_structure": "a calculated one from the Materials Project"}, "ground_state": {"method": "r²SCAN", "program": "dft", "energy_above_hull_meV_per_atom": 8, "magnetic_order": "none"}, "notes_on_the_results": {"notes": ["By Löwdin's projections, O1's p orbital along the axis of Vzz holds 1.43 electrons, and the two across it 1.73 each on average; O2's p orbital along the axis of Vzz holds 1.43 electrons, and the two across it 1.73 each on average. These counts move charge from anions to cations, so they compare only between sites with like neighbours, and to about 0.03 electron. In our tests such counts followed large changes of a gradient, but not always those of about 10%.", "Where the asymmetry is near 1, Vzz's sign and axis say little.", "The remaining notes are on the crystal's structure and ground state.", "The crystal's relaxation began in space group C2 with 15 atoms in the primitive cell, and ended within 0.03 Å of the higher symmetry of space group P321.", "The crystal lies 8 meV per atom above another structure of this formula, a measured one (COD 9000965) in space group R-3c."]}, "run_times": {"this_property": ["r²SCAN single point with electric field gradients (15 atoms, 216 k-points): 5 s on 16 vCPUs (AMD EPYC).", "r²SCAN single point (15 atoms, 216 k-points): 6 s on 16 vCPUs (AMD EPYC).", "Together these used 2.9 vCPU-minutes."]}}